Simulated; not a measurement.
{"property": "hyperfine couplings of a paramagnetic defect, as ESR and ENDOR would see them", "host": "SiGe, ordered as zinc blende (the real alloy is random)", "formula": "SiGe", "defect": "Ga on a site of Si next to a vacancy of Si", "symbol": "Ga_Si–v_Si", "charge": 0, "spin_S": "1/2", "method": "Every coupling is calculated by DFT, and not measured, in the plane-wave PAW program VASP 6.6.1 (a patched build), with the tensors as in Szász, Hornos, Marsman and Gali (Phys. Rev. B 88, 075202). Each is under its method's name: the screened hybrid HSE06; DD-PBE0, an unscreened hybrid with a share of 1/ε∞ = 0.081 of exact exchange (with ε∞ from HSE06 in our DFT code); the meta-GGA r²SCAN; or the GGA PBEsol. With less exact exchange a trapped carrier tends to spread further. The cell has 216 sites, on r²SCAN's lattice from our DFT code, with the Γ point alone, a cutoff of 280 eV and the PAW files Ga_GW, Ge_GW and Si_GW. The starting structure and the spin came from an earlier search over sites, shapes and spins, in r²SCAN and HSE06 in our DFT code. HSE06 relaxed it at that spin, aiming at forces under 0.05 eV/Å. Each method was then made self-consistent at that one structure and spin, from HSE06's orbitals. To show the one k-point's error, which is probably smaller in the hybrids, PBEsol was also run on a 2×2×2 Monkhorst–Pack mesh. It leaves out the frozen core's polarisation at Ga, Ge and Si. No quadrupole coupling is given for Ga and Ge, as the field gradient there depends too much on the PAW file or on spin–orbit coupling. The calculation is scalar-relativistic, with no spin–orbit coupling, and so has no g shift and no orbital term. It has no vibrations either. Nuclear spins, moments and abundances are from EasySpin's table, after Stone (IAEA INDC(NDS)-0658 and 0650).", "lab_check": "For nuclei other than transition-metal guests' own, the method passed its check against 73 measured couplings of 45 centres: HSE06's median error in a coupling's size was 7%, with 65 within 30%. DD-PBE0's was 7%, r²SCAN's 10% and PBEsol's 19%. HSE06's median error in 16 measured quadrupole couplings' sizes was 8%, and 58 of 71 centres had the point group of their source's model. Signs weren't checked, and many of the measured values were read from abstracts or from others' tables. Another 8 measured centres have no finished calculation.", "known_error": "In tests in HSE06 on a few centres, the largest coupling of the atom with the most spin changed by up to 7% in a cell twice as large (5 centres, in SiC, AlN, Si₃N₄ and HfO₂), by up to 3% with a higher cutoff and finer grids (9 centres), and by under 1% when relaxed further (10). In the first two of those tests, weaker couplings changed by up to 11% and 6%. All of those were at the Γ point. For five more centres in smaller cells of InGaZnO₄, In₂O₃ and ZnO, three of them at a mean-value point, the higher cutoff and finer grids changed none by over 4%. In narrower gaps the spin reaches further, and the errors are larger: for Se⁺ in Si, in PBEsol, 512 sites on a mesh changed the nearest Si's coupling by about 20%, and a weaker one by over a factor of two. Each PAW file was tested on a few small radicals or free ions, against all-electron X2C in PySCF in the same functional, with the coupling's operator by our own code. Each isotope below has VASP's error in a for the worst test with s-like spin, and for the worst with pure p or d spin, whose a comes from polarisation alone, where there was such a test. Those errors are percentages of the all-electron HSE06 value, and a positive one lies on the side away from zero. With p or d spin, much of r²SCAN's and PBEsol's difference from HSE06 in a is this error in the core's treatment, so b and the atoms' spins compare the functionals more fairly. The field gradients weren't tested in that way. Quadrupole couplings of B, Zn, Ga, Ge and In may be somewhat off. Searching 61 defects again, with three times the random moves, found a lower state at 7 of their 183 stable charges (4%).", "definitions": "Couplings are for H = S·A·I, with the state's whole spin S, and include the sign of the isotope's magnetic moment. The isotropic part a is the contact term. The axial part b is half of the dipolar principal value of largest size, so an axial tensor has a + 2b along its axis and a − b across it. At g = 2, 28.0 MHz splits a line by 1 mT. Vzz is the electric field gradient's principal value of largest size, and η is |Vxx − Vyy|/|Vzz|. In the methods other than HSE06, b and Vzz are from the principal values whose axes lie nearest to HSE06's. An atom's spin is the net spin, in electrons, of all the space that is nearer to it than to any other atom, so a vacancy's is shared among its neighbours. The parts by angular momentum are those within its PAW sphere, which misses much of a diffuse orbital and can take in some of a neighbour's. Places are in Å from the defect's middle. They and the axes are in the Cartesian frame of the primitive cell below. A small v is a vacancy.", "structure_in_HSE06": {"in_words": "One Ga lies on a 4-fold site of Si, with 4 Ge at 2.42 to 2.56 Å. A 4-fold site of Si is empty, 3.72 Å from the Ga.", "atoms_as_element_x_y_z_spin": ["Ga 1.32 -0.01 -1.31 0.00", "Ge -0.27 1.30 0.21 0.05", "Ge -2.45 1.36 2.41 0.04", "Ge 0.05 -1.38 2.65 0.42", "Ge 2.84 -1.39 -0.03 0.00", "Ge 0.05 -1.38 -2.86 0.00", "Ge 2.76 1.41 -2.77 0.00", "Ge -2.76 -1.44 -0.16 -0.03"]}, "spin_on_all_atoms_by_element": {"HSE06": {"Ga": 0.0, "Ge": 0.69, "Si": 0.31}, "DD-PBE0": {"Ga": 0.0, "Ge": 0.65, "Si": 0.35}, "r²SCAN": {"Ga": 0.0, "Ge": 0.66, "Si": 0.34}, "PBEsol": {"Ga": 0.01, "Ge": 0.61, "Si": 0.38}, "PBEsol on the mesh": {"Ga": 0.01, "Ge": 0.66, "Si": 0.33}}, "isotopes": {"⁶⁹Ga": {"I": "3/2", "γ/2π_MHz/T": 10.248, "Q_barn": 0.171, "natural_abundance_percent": 60.108, "tests_on_radicals": {"with s-like spin": {"all_electron_a_in_HSE06_MHz": 1783, "VASP's_error_percent": {"HSE06": 1, "r²SCAN": -4, "PBEsol": 1}}, "with pure p spin": {"all_electron_a_in_HSE06_MHz": -310, "VASP's_error_percent": {"HSE06": 6, "r²SCAN": 39, "PBEsol": 2}}, "VASP's_error_in_b_in_HSE06_percent": 3}}, "⁷³Ge": {"I": "9/2", "γ/2π_MHz/T": -1.49, "Q_barn": -0.19, "natural_abundance_percent": 7.73, "tests_on_radicals": {"with s-like spin": {"all_electron_a_in_HSE06_MHz": -209, "VASP's_error_percent": {"HSE06": 1, "r²SCAN": -2, "PBEsol": 1}}, "with pure p spin": {"all_electron_a_in_HSE06_MHz": -60.2, "VASP's_error_percent": {"HSE06": -3, "r²SCAN": -14, "PBEsol": 0}}, "VASP's_error_in_b_in_HSE06_percent": 1}}, "²⁹Si": {"I": "1/2", "γ/2π_MHz/T": -8.465, "natural_abundance_percent": 4.6832, "tests_on_radicals": {"with s-like spin": {"all_electron_a_in_HSE06_MHz": -416, "VASP's_error_percent": {"HSE06": 1, "r²SCAN": -5, "PBEsol": 2}}, "with pure p spin": {"all_electron_a_in_HSE06_MHz": -145, "VASP's_error_percent": {"HSE06": 3, "r²SCAN": -15, "PBEsol": 8}}, "VASP's_error_in_b_in_HSE06_percent": -1}}}, "about_the_shells": "No symmetry was imposed on the runs. The approximate point group has those of the crystal's operations that keep the nearby atoms within 0.07 Å (0.2 Å in a flexible network, if its bonds match), and the main spins and their couplings within 15%, in HSE06 or on a mesh if one was run. Spins and tensors are averaged over it, since the supercell and its k-point often have less symmetry than the defect. Where they split like nuclei by more than that, the group found is too low. A shell is the nuclei of one element that lie about as far from the defect's middle and whose principal values match within about 5% of the largest, by symmetry or by chance. Its values are their mean, and its place, neighbours and axis are those of one of them. Only the defect's own atoms, those with the most spin and the most strongly coupled are given, and none that lies nearly as close to the defect's image in the next cell. The values are for one frozen structure, whose spin can be gathered on fewer atoms than ESR finds. A real centre that hops or tunnels between like distortions shows their average, and one on another of the host's sites may differ.", "approximate_point_group": "C1", "shells": [{"nucleus": "⁶⁹Ga", "count": 1, "role": "the defect's own", "caution": "Some of these results are doubtful; see the notes after them.", "place_Å": "1.32 -0.01 -1.31", "from_the_nearest_atom_with_the_most_spin_Å": 4.38, "neighbours": "4 Ge at 2.42 to 2.56 Å", "spin_on_each_atom": {"HSE06": 0.0, "DD-PBE0": 0.003, "r²SCAN": 0.003, "PBEsol": 0.006, "PBEsol on the mesh": 0.009}, "spin_in_its_sphere_in_HSE06": {"s": -0.001, "p": 0.001, "d": 0.001}, "isotropic_a_MHz": {"HSE06": -9.21, "DD-PBE0": -7.79, "r²SCAN": -6.99, "PBEsol": -5.99, "PBEsol on the mesh": 13.9}, "axial_b_MHz": {"HSE06": 1.98, "DD-PBE0": 2.42, "r²SCAN": 2.34, "PBEsol": 2.68, "PBEsol on the mesh": 2.96}, "principal_values_in_HSE06_MHz": [-12.4, -9.99, -5.24], "axis_of_b_in_HSE06": "-0.07 0.99 -0.10", "notes_on_the_results": {"caution": ["Between the one k-point and the mesh, PBEsol differs by over a third in this shell's largest hyperfine coupling, so every method is rough there."]}}, {"nucleus": "⁷³Ge", "count": 1, "role": "the one with the most spin in HSE06", "place_Å": "0.05 -1.38 2.65", "neighbours": "3 Si at 2.40 to 2.41 Å", "spin_on_each_atom": {"HSE06": 0.419, "DD-PBE0": 0.324, "r²SCAN": 0.38, "PBEsol": 0.228, "PBEsol on the mesh": 0.195}, "spin_in_its_sphere_in_HSE06": {"s": 0.042, "p": 0.191, "d": -0.001}, "isotropic_a_MHz": {"HSE06": -140, "DD-PBE0": -109, "r²SCAN": -126, "PBEsol": -81.4, "PBEsol on the mesh": -67.0}, "axial_b_MHz": {"HSE06": -19.8, "DD-PBE0": -15.3, "r²SCAN": -18.3, "PBEsol": -10.7, "PBEsol on the mesh": -8.98}, "principal_values_in_HSE06_MHz": [-180, -121, -120], "axis_of_b_in_HSE06": "-0.57 0.60 -0.56"}, {"nucleus": "⁷³Ge", "count": 1, "place_Å": "-0.27 1.30 0.21", "from_the_nearest_atom_with_the_most_spin_Å": 3.63, "neighbours": "2 Si at 2.43 to 2.45 Å and 1 Ga at 2.56 Å", "spin_on_each_atom": {"HSE06": 0.047, "DD-PBE0": 0.049, "r²SCAN": 0.045, "PBEsol": 0.05, "PBEsol on the mesh": 0.057}, "spin_in_its_sphere_in_HSE06": {"s": 0.011, "p": 0.016, "d": 0.003}, "isotropic_a_MHz": {"HSE06": -40.6, "DD-PBE0": -40.5, "r²SCAN": -39.8, "PBEsol": -40.6, "PBEsol on the mesh": -48.0}, "axial_b_MHz": {"HSE06": -2.34, "DD-PBE0": -2.27, "r²SCAN": -2.2, "PBEsol": -2.16, "PBEsol on the mesh": -1.86}, "principal_values_in_HSE06_MHz": [-45.3, -38.7, -37.8], "axis_of_b_in_HSE06": "0.36 0.84 -0.40"}, {"nucleus": "²⁹Si", "count": 1, "place_Å": "-1.35 2.77 -1.38", "from_the_nearest_atom_with_the_most_spin_Å": 5.95, "neighbours": "4 Ge at 2.39 to 2.43 Å", "spin_on_each_atom": {"HSE06": 0.038, "DD-PBE0": 0.038, "r²SCAN": 0.04, "PBEsol": 0.035, "PBEsol on the mesh": 0.026}, "spin_in_its_sphere_in_HSE06": {"s": 0.003, "p": 0.016}, "isotropic_a_MHz": {"HSE06": -25.2, "DD-PBE0": -22.3, "r²SCAN": -28.8, "PBEsol": -19.8, "PBEsol on the mesh": -23.5}, "axial_b_MHz": {"HSE06": -5.1, "DD-PBE0": -5.12, "r²SCAN": -5.14, "PBEsol": -4.73, "PBEsol on the mesh": -2.89}, "principal_values_in_HSE06_MHz": [-35.4, -20.5, -19.8], "axis_of_b_in_HSE06": "-0.46 0.67 -0.59"}, {"nucleus": "⁷³Ge", "count": 1, "caution": "Some of these results are doubtful; see the notes after them.", "place_Å": "-2.45 1.36 2.41", "from_the_nearest_atom_with_the_most_spin_Å": 3.71, "neighbours": "3 Si at 2.42 to 2.51 Å", "spin_on_each_atom": {"HSE06": 0.038, "DD-PBE0": 0.035, "r²SCAN": 0.03, "PBEsol": 0.034, "PBEsol on the mesh": 0.041}, "spin_in_its_sphere_in_HSE06": {"s": 0.007, "p": 0.014, "d": 0.002}, "isotropic_a_MHz": {"HSE06": -23.9, "DD-PBE0": -22.0, "r²SCAN": -21.2, "PBEsol": -22.3, "PBEsol on the mesh": -36.0}, "axial_b_MHz": {"HSE06": -1.76, "DD-PBE0": -1.61, "r²SCAN": -1.45, "PBEsol": -1.52, "PBEsol on the mesh": -1.46}, "principal_values_in_HSE06_MHz": [-27.5, -22.6, -21.8], "axis_of_b_in_HSE06": "-0.52 0.73 0.44", "notes_on_the_results": {"caution": ["Between the one k-point and the mesh, PBEsol differs by over a third in this shell's largest hyperfine coupling, so every method is rough there."]}}, {"nucleus": "²⁹Si", "count": 1, "place_Å": "-4.05 2.79 1.29", "from_the_nearest_atom_with_the_most_spin_Å": 6.0, "neighbours": "4 Ge at 2.39 to 2.42 Å", "spin_on_each_atom": {"HSE06": 0.026, "DD-PBE0": 0.025, "r²SCAN": 0.026, "PBEsol": 0.023, "PBEsol on the mesh": 0.017}, "spin_in_its_sphere_in_HSE06": {"s": 0.002, "p": 0.011}, "isotropic_a_MHz": {"r²SCAN": -16.3, "PBEsol": -10.1, "PBEsol on the mesh": -14.0}, "axial_b_MHz": {"HSE06": -3.63, "DD-PBE0": -3.5, "r²SCAN": -3.52, "PBEsol": -3.2, "PBEsol on the mesh": -1.86}, "principal_values_in_HSE06_MHz": [-21.5, -10.8, -10.4], "axis_of_b_in_HSE06": "-0.60 0.67 -0.43"}, {"nucleus": "²⁹Si", "count": 1, "place_Å": "-1.29 -2.76 4.08", "from_the_nearest_atom_with_the_most_spin_Å": 2.4, "neighbours": "4 Ge at 2.39 to 2.41 Å", "spin_on_each_atom": {"HSE06": 0.045, "DD-PBE0": 0.042, "r²SCAN": 0.04, "PBEsol": 0.035, "PBEsol on the mesh": 0.026}, "spin_in_its_sphere_in_HSE06": {"s": 0.001, "p": 0.01, "d": 0.004}, "isotropic_a_MHz": {"HSE06": -8.61, "DD-PBE0": -8.73, "r²SCAN": -12.3, "PBEsol": -8.56, "PBEsol on the mesh": -9.62}, "axial_b_MHz": {"HSE06": -4.57, "DD-PBE0": -4.21, "r²SCAN": -4.32, "PBEsol": -3.45, "PBEsol on the mesh": -2.48}, "principal_values_in_HSE06_MHz": [-17.7, -5.19, -2.88], "axis_of_b_in_HSE06": "0.46 0.67 -0.59"}, {"nucleus": "²⁹Si", "count": 1, "place_Å": "1.48 -2.78 1.34", "from_the_nearest_atom_with_the_most_spin_Å": 2.4, "neighbours": "4 Ge at 2.38 to 2.40 Å", "spin_on_each_atom": {"HSE06": 0.042, "DD-PBE0": 0.039, "r²SCAN": 0.037, "PBEsol": 0.033, "PBEsol on the mesh": 0.024}, "spin_in_its_sphere_in_HSE06": {"s": 0.001, "p": 0.01, "d": 0.004}, "isotropic_a_MHz": {"HSE06": -7.43, "DD-PBE0": -7.92, "r²SCAN": -11.0, "PBEsol": -8.01, "PBEsol on the mesh": -8.19}, "axial_b_MHz": {"HSE06": -4.41, "DD-PBE0": -4.0, "r²SCAN": -4.07, "PBEsol": -3.26, "PBEsol on the mesh": -2.29}, "principal_values_in_HSE06_MHz": [-16.2, -4.22, -1.82], "axis_of_b_in_HSE06": "-0.57 0.73 0.38"}], "agreement_between_methods": {"about": "Each is against HSE06. The overlap is 1 − Σ|s − s′|/Σ(|s| + |s′|) over all atoms, and is 1 where their spins are the same. The counts and the mean are over the shells above that have a principal value of 5 MHz or more in HSE06, and the mean is of the changes' sizes, in the principal value whose axis lies nearest to that of HSE06's largest.", "DD-PBE0": {"overlap_of_the_atoms'_spins": 0.88, "shells_with_the_same_sign_of_a": "8 of 8", "same_strongest_shell": true, "mean_change_in_the_largest_principal_value_percent": 9}, "r²SCAN": {"overlap_of_the_atoms'_spins": 0.92, "shells_with_the_same_sign_of_a": "8 of 8", "same_strongest_shell": true, "mean_change_in_the_largest_principal_value_percent": 12}, "PBEsol": {"overlap_of_the_atoms'_spins": 0.75, "shells_with_the_same_sign_of_a": "8 of 8", "same_strongest_shell": true, "mean_change_in_the_largest_principal_value_percent": 18}}, "host_crystal": {"space_group": "F-43m", "primitive_cell_Å": ["2.7734 -2.7734 0.0000", "-2.7734 0.0000 -2.7734", "2.7734 2.7734 0.0000"], "supercell_matrix": [[3, 6, 3], [3, 0, 3], [3, 0, -3]], "nearest_image_Å": 16.6}, "run_times": ["a rough start in PBEsol or PBEsol+U, an HSE06 relaxation, and the couplings in HSE06 and then in the three other methods, and in PBEsol on a mesh, in VASP (215 atoms): 5,831 s on 32 vCPUs (AMD EPYC)."]}